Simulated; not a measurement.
{"formula": "Ca2OsIO6", "space_group": "C2/m", "property": "a calculation that gave no result", "of": {"calculation": "magnetocrystalline anisotropy", "settings": {"functional": "r2SCAN", "self-consistent": false}}, "method": {"name": "magnetocrystalline anisotropy, for the crystal as relaxed in r²SCAN", "program": "dft"}, "notes": ["The remaining notes are on the crystal's structure and ground state.", "The magnetic orders were compared without spin–orbit coupling, which is strong on Os, and can change which is lowest.", "r²SCAN can choose the wrong magnetic order, or give one to a crystal that really has none."], "caution": "The crystal's structure or ground state is in some doubt; see the notes after the results.", "structure": {"cell": {"a": 7.173, "b": 8.837, "c": 5.359, "beta": 119.28}, "sites": [["Ca", "4g", 0, 0.2229, 0], ["Os", "2c", 0, 0, 0.5], ["I", "2d", 0, 0.5, 0.5], ["O", "4i", 0.1565, 0, 0.2896], ["O", "8j", 0.1778, 0.1493, 0.7437]], "relaxed_in": "r²SCAN", "starting_structure": "a calculated one from the Open Quantum Materials Database"}, "ground_state": {"method": "r²SCAN", "program": "dft", "energy_above_hull_meV_per_atom": 36, "magnetic_order": "antiferromagnetic"}, "notes_on_the_results": {"notes": ["The anisotropy is not settled, since second variation couldn't be solved, and self-consistent runs alone aren't made for an order of so low a symmetry. The finest k-mesh has 60 points, with a smearing of 0.05 eV.", "The remaining notes are on the crystal's structure and ground state.", "The crystal's relaxation began in space group P-1 with 10 atoms in the primitive cell, and ended within 0.03 Å of the higher symmetry of space group C2/m.", "Without a U, the gap in r²SCAN of a compound with moments on an open d shell can be several times too narrow."]}, "run_times": {"this_calculation": ["r²SCAN single point with force-theorem magnetic anisotropy, stopped by an error (20 atoms, 60 k-points, spin-polarised): 85 s on 16 vCPUs (Intel Xeon).", "r²SCAN single point (20 atoms, 60 k-points, spin-polarised): 26 s on 16 vCPUs (Intel Xeon).", "pymatgen, Ewald sums of magnetic dipoles: 1 s on 4 vCPUs (AMD EPYC).", "Together these used 30 vCPU-minutes."]}}